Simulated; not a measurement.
{"formula": "LaIrF6", "space_group": "Fm-3m", "property": "elastic stiffness", "method": {"name": "r²SCAN, from the stresses under strains of about 1% with the atoms relaxed, at 0 K", "program": "dft", "known_error": "In our tests of r²SCAN on semiconductors and insulators without moments, the bulk modulus was typically 6% from the measured one (167 crystals), and the shear modulus 4%, mostly too high (57)."}, "notes": ["The constants are the independent ones, in Voigt's notation.", "The first three moduli are a polycrystal's, as Hill's means of Reuss's and Voigt's bounds, and they give the sound speeds and the Debye temperature. The hydrostatic bulk modulus is a single crystal's, in the limit of zero pressure. The minimum conductivity is Cahill's estimate of what vibrations alone would carry in the same solid fully disordered, at high temperature, and isn't the crystal's.", "An elastically stable crystal can still have unstable vibrations.", "The values leave out spin–orbit coupling.", "The remaining notes are on the crystal's structure and ground state.", "In our tests on compounds of Rh, Ir, Pd, Pt or Au with oxygen or a halogen, the gap in r²SCAN was typically 30 to 50% narrower than HSE06's, which may itself be too wide.", "With spin–orbit coupling a gap in r²SCAN is usually too narrow, so it needn't be nearer the real one than the gap without."], "caution": "Some of these results are doubtful; see the notes after them.", "values": {"bulk_modulus_GPa": 84.7, "shear_modulus_GPa": 26.6, "young_modulus_GPa": 72.3, "poisson_ratio": 0.36, "elastically_stable": true, "elastic_constants_GPa": {"C11": 212, "C12": 21.0, "C44": 6.9}, "density_g_per_cm3": 4.57, "hydrostatic_bulk_modulus_GPa": 84.7, "bulk_modulus_bounds_GPa": [84.7, 84.7], "shear_modulus_bounds_GPa": [10.9, 42.3], "universal_anisotropy_index": 14, "bulk_over_shear_modulus": 3.18, "young_moduli_along_x_y_z_GPa": [208, 208, 208], "linear_compressibilities_along_x_y_z_per_TPa": [3.94, 3.94, 3.94], "longitudinal_sound_speed_km_per_s": 5.13, "transverse_sound_speed_km_per_s": 2.41, "mean_sound_speed_km_per_s": 2.72, "debye_temperature_K": 297, "minimum_lattice_thermal_conductivity_W_per_m_K": 0.75}, "structure": {"cell": {"a": 8.646}, "sites": [["La", "4a", 0, 0, 0], ["Ir", "4b", 0.5, 0.5, 0.5], ["F", "24e", 0.2685, 0, 0]], "relaxed_in": "r²SCAN", "starting_structure": "a calculated one from the Alexandria database"}, "ground_state": {"method": "r²SCAN", "program": "dft", "energy_above_hull_meV_per_atom": 105, "magnetic_order": "none"}, "notes_on_the_results": {"notes": ["The crystal is so anisotropic that its polycrystal's shear modulus, and what follows from that, is only a rough guide."]}, "run_times": {"this_property": ["r²SCAN relaxation in a fixed cell for the elastic constants, 2 runs (8 atoms, 5×5×5 k-mesh, 3 steps): 13 to 18 s each on 4 vCPUs (AMD EPYC)."]}}